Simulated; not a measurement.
{"formula": "FeRhPdPt", "space_group": "I-4m2", "property": "optical response and colour of a metal", "method": {"name": "r²SCAN", "program": "dft", "known_error": "In our tests on 21 metals, its reflectance near 633 nm missed the measured one by 4 percentage points in the median, but by 19 to 28 in copper, TiN and AuAl₂, and in an earlier test by 38 in VN."}, "notes": ["The spectrum is that of independent particles, without local fields or spin–orbit coupling. The free electrons' damping isn't calculated, but taken as 0.1 eV. The transitions between bands are smeared by 0.1 eV, and their lifetimes, which would smooth peaks and dips, are left out.", "A reflectance is a flat surface's at normal incidence, and the colour is that of its mirror reflection in daylight. They and ε are means over polarisations. The film is free-standing and has that mean ε, and the sunlight is AM1.5G. The sphere is far smaller than the wavelength, and a value for a range is a mean over photon energy.", "These are the figures of the magnetic order that is given, and can change much with that order. The plasma energy and colour can be far off if the moments are false.", "The lowest plasmon is taken as the first energy at which ε₁ rises through zero with an ε₂ under 2, or under 5 if that zero is sharp.", "The remaining notes are on the crystal's structure and ground state.", "r²SCAN puts the magnetic metals Cr, Fe and Co too low in energy beside many of their compounds, so one that has been made can seem unstable, most of all where that element is among its competing phases.", "The magnetic orders were compared without spin–orbit coupling, which is strong on Rh, and can change which is lowest.", "r²SCAN can give a metal moments that are too large, or that the real one lacks, and can choose the wrong order."], "values": {"unscreened_plasma_energy_of_free_electrons_eV": 4.82, "least_unscreened_plasma_energy_over_polarisations_eV": 4.75, "polarisation_of_plasmon_and_onset": "none, as they are those of the mean ε", "lowest_plasmon_eV": null, "interband_onset_eV": null, "reflectance_percent": {"450 nm": 68, "550 nm": 67, "633 nm": 68, "650 nm": 68}, "permittivity_at_633_nm": {"ε1": -11, "ε2": 36}, "interband_ε2": {"0.5 eV": 55, "0.75 eV": 46, "1 eV": 47, "1.25 eV": 46, "1.5 eV": 46, "2 eV": 34, "3 eV": 16, "5 eV": 5.4}, "plasmonic_quality_−ε1/ε2_at_633_nm": 0.3, "colour_CIELAB": {"L*": 85, "a*": 1, "b*": -1, "C*": 1}, "sunlight_absorbed_by_an_opaque_piece_percent": 33, "daylight_through_a_10_nm_film_percent": 13, "width_of_hyperbolic_range_eV": 0.0, "absorption_of_a_small_sphere_in_water_um2_per_um3": {"400 to 700 nm": 10, "700 to 1350 nm": 3.1}, "mean_interband_ε2_from_800_to_2500_nm": 47}, "structure": {"cell": {"a": 3.832, "c": 7.768}, "sites": [["Fe", "2a", 0, 0, 0], ["Rh", "2b", 0, 0, 0.5], ["Pd", "2c", 0, 0.5, 0.25], ["Pt", "2d", 0, 0.5, 0.75]], "relaxed_in": "r²SCAN", "starting_structure": "a calculated one from the Alexandria database"}, "ground_state": {"method": "r²SCAN", "program": "dft", "energy_above_hull_meV_per_atom": 54, "magnetic_order": "ferromagnetic"}, "notes_on_the_results": {"notes": ["The free electrons' plasma energy is 4.82 eV (4.8 across c and 5.0 along c). The mean ε₁ first rises through zero at 0.87 eV, but with an ε₂ of 48 that is too damped to count as a plasmon. The mean ε has no plasmon up to 24 eV.", "The mean ε₂ of the transitions between bands is already over 1 at 0.3 eV, the lowest energy that is looked at, so no onset is given.", "At 633 nm, depending on the polarisation, it reflects 70% across c and 64% along c, a contrast of 6 points.", "The absorption of a small sphere of it in water has no strong, clear peak between 0.5 and 5 eV, but rises to 98 μm² per μm³ by 5 eV. The sphere's plasmon needs ε₁ near −3.5 and a small ε₂.", "From 7.63 eV to 8 eV, the highest that is looked at, ε₁ is negative for one polarisation and positive for another, and that is the widest of several such stretches. But to count as hyperbolic it has to be larger in size than ε₂ in both, and no such range is 0.05 eV wide. Within that stretch it comes nearest at 7.99 eV, where ε is −0.37 + 2.8i across c and 0.11 + 2.9i along c."]}, "run_times": {"this_property": ["r²SCAN single point with independent-particle optics (4 atoms, 3,456 k-points, 78 bands, k·p interpolation between the k-points, spin-polarised): 6.5 min on 4 vCPUs (Intel Xeon)."]}}